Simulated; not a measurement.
{"formula": "Ca8Mn5Ti3O23", "space_group": "Pmm2", "property": "orbital make-up of the electronic states", "method": {"name": "r²SCAN+U (U = 1.7 eV on Mn and 1.4 eV on Ti), with Löwdin's projections of the states", "program": "our DFT code", "known_error": "In our tests on eleven compounds of Cr to Ni, VASP's U, which acts on other orbitals than our DFT code's, gave the d states 1 to 9 points more of the valence edge, in one made the lowest empty state another band's, and moved the d states' centre up by up to 0.4 eV and the anion's p down by up to 0.6 in the five where those were compared, while another choice of orbitals often changes a share by 10 to 60% of itself."}, "notes": ["Our DFT code projects the states on free atoms' orbitals, made orthogonal by Löwdin's method, and our own script averages over energy, so counts and shares are approximate.", "A shell's centre is the mean energy of the middle 80% of its filled states, over all its element's atoms, and its marks are the means around their 10% and 90% points. Its count includes its share of the bonds, so a formally empty shell has one too.", "What a shell has below the lowest energy that is counted, as in the 2s bands of N, O and F, is left out, so its count can be short.", "Energies are from the Fermi level, and states are counted down to −12 eV. A shell may have gaps between its marks, so its centre is a mean and needn't be a level. Weight in a distant band can pull a mark far out, and the centre too.", "The U lowers the filled states of the shell that it acts on and raises the empty ones, so these figures depend on its size.", "Densities of states are of both spins, and are converged to about 5%, except beside narrow peaks and in dips. Those at the Fermi level are averaged over about 0.1 eV, so beside a steep edge they take in its tail.", "The rest of the states lies in shells that aren't named, such as most elements' outer s, or in no orbital, as between the atoms. Most metals' empty p shells aren't projected on, so their neighbours' counts and shares take in part of that weight.", "The empty d shell of Ca is projected on for the shares, and not for the counts.", "The d shell of Ca is wide enough to take in part of the neighbours' states, so its weight at the Fermi level can be too high.", "The remaining notes are on the crystal's structure and ground state.", "r²SCAN+U can choose the wrong magnetic order, or give one to a crystal that really has none."], "caution": "The crystal's structure or ground state is in some doubt; see the notes after the results.", "values": {"filled_shells": {"Mn 3d": {"electrons_per_atom": 4.8, "centre_eV": -4.73, "lower_mark_eV": -6.6, "upper_mark_eV": -1.7}, "Ti 3d": {"electrons_per_atom": 2.0, "centre_eV": -4.72, "lower_mark_eV": -5.9, "upper_mark_eV": -2.7}, "O 2p": {"electrons_per_atom": 5.1, "centre_eV": -3.67, "lower_mark_eV": -6.0, "upper_mark_eV": -1.7}}, "states_at_the_fermi_level_per_eV_per_atom": 0.035, "mean_states_per_eV_per_atom_in_ranges_from_the_fermi_level": {"−1.5 to 0 eV": 0.15, "−0.3 to 0 eV": 0.034, "0 to 0.3 eV": 0.042, "0 to 1.5 eV": 0.056}, "shares_at_the_fermi_level_percent": {"Mn 3d": 61, "O 2p": 28, "Ti 3d": 1, "the rest": 10}, "states_at_the_fermi_level_per_eV_per_atom_of_its_element": {"Ca 3d": 0.001, "Mn 3d": 0.17, "Ti 3d": 0.006, "O 2p": 0.017}}, "structure": {"cell": {"a": 7.589, "b": 7.585, "c": 7.655}, "sites": [["Ca", "4i", 0.2305, 0.2432, 0], ["Ca", "4i", 0.2311, 0.2305, 0.4985], ["Mn", "1a", 0, 0, 0.2444], ["Mn", "1a", 0, 0, 0.7469], ["Mn", "1b", 0, 0.5, 0.2547], ["Mn", "1b", 0, 0.5, 0.7616], ["Mn", "1c", 0.5, 0, 0.7299], ["Ti", "1c", 0.5, 0, 0.2223], ["Ti", "1d", 0.5, 0.5, 0.2569], ["Ti", "1d", 0.5, 0.5, 0.7367], ["O", "1a", 0, 0, 0.4944], ["O", "1a", 0, 0, 0.9956], ["O", "1b", 0, 0.5, 0.0139], ["O", "1b", 0, 0.5, 0.5105], ["O", "1c", 0.5, 0, 0.4744], ["O", "1c", 0.5, 0, 0.9722], ["O", "1d", 0.5, 0.5, 0.4915], ["O", "2e", 0.2476, 0, 0.241], ["O", "2e", 0.2498, 0, 0.7293], ["O", "2f", 0.2489, 0.5, 0.2533], ["O", "2f", 0.2866, 0.5, 0.8426], ["O", "2g", 0, 0.249, 0.2551], ["O", "2g", 0, 0.2504, 0.7496], ["O", "2h", 0.5, 0.2468, 0.716], ["O", "2h", 0.5, 0.2614, 0.1837]], "relaxed_in": "r²SCAN+U (U = 1.7 eV on Mn and 1.4 eV on Ti)", "starting_structure": "a calculated one from the Alexandria database"}, "ground_state": {"method": "r²SCAN+U", "program": "our DFT code", "energy_above_hull_meV_per_atom": 83, "magnetic_order": "ferromagnetic", "kind_of_order_is_decided_in_this_method": false}, "notes_on_the_results": {"notes": ["Within 1.5 eV of the Fermi level the density of states, per eV and atom and averaged over about 0.1 eV, is highest (0.78) at the lower end of that range. Within 1.5 eV of the Fermi level it is lowest (0.021) at −0.70 eV.", "The remaining notes are on the crystal's structure and ground state.", "The electrons with a U may settle in several states, and this is the lowest that a search found in this cell.", "The crystal comes out as a metal with its U, which suits insulators: a U favours moments, and an order of charges or orbitals that would open a gap can be missed."]}, "run_times": {"this_property": ["Our DFT code, r²SCAN+U single point with density of states, 2 runs (39 atoms, 5×5×5 k-mesh, 9×9×9 k-mesh for the density of states, spin-polarised): 6.6 to 19 min each on 16 vCPUs.", "Of these, the runs added for the analysis of the shells (methods run: r²SCAN+U) used 1.8 vCPU-hours.", "Of these, the runs added for the analysis of the Fermi level (methods run: r²SCAN+U) used 5.1 vCPU-hours.", "A calculation may also rest on runs that weren't added for it."]}}